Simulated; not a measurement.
{"formula": "C6H6As2Cl4N2", "space_group": "P-1", "property": "relaxed structure and formation energy", "method": {"name": "r²SCAN+rVV10", "program": "dft", "known_error": "On molecular and organic crystals with hydrogen in our tests, none with a Hubbard U, it put 14 formation energies 0.1 eV per atom below their measured enthalpies, and made volumes 5% too small, on average. Its competing phases and elements may have used any of our builds. Put on one zero, their energies agreed within 0.13 meV per atom in nine of ten, but about one magnetic run in fifty ended in another state."}, "notes": ["The hull is built from a list of measured and predicted phases of these elements, in the same method. Most of those were relaxed by a learned potential and then loosely by DFT, which in a few left the potential's cell as it was.", "The formation energy leaves out zero-point energy, which matters with so much hydrogen.", "The cohesive energy is relative to free atoms, and not to free molecules.", "An organic compound can lie far above the hull and still keep, since its bonds change only over high barriers.", "The groups are judged by their atoms' distances, and leave out bonds to metals.", "A label such as C1 counts that element's sites, in the structure's order.", "Our list of phases has no other structure of this formula, so none was compared.", "In a crystal of molecules, the gap in r²SCAN+rVV10 was typically 35 to 45% narrower than by G₀W₀ in our tests."], "structure": {"cell": {"a": 7.845, "b": 8.098, "c": 10.556, "alpha": 68.22, "beta": 68.71, "gamma": 80.01}, "sites": [["C", "2i", 0.095, 0.2325, 0.1938], ["C", "2i", 0.1191, 0.2222, 0.3207], ["C", "2i", 0.1699, 0.1012, 0.1315], ["C", "2i", 0.2177, 0.0768, 0.387], ["C", "2i", 0.2529, 0.0566, 0.5218], ["C", "2i", 0.2669, 0.9608, 0.2033], ["H", "2i", 0.0163, 0.3442, 0.1427], ["H", "2i", 0.0598, 0.3238, 0.3699], ["H", "2i", 0.1389, 0.1141, 0.5915], ["H", "2i", 0.1534, 0.1083, 0.0325], ["H", "2i", 0.2757, 0.9168, 0.5808], ["H", "2i", 0.3748, 0.1279, 0.4944], ["As", "2i", 0.3068, 0.6893, 0.0725], ["As", "2i", 0.4838, 0.7083, 0.3033], ["N", "2i", 0.2854, 0.9493, 0.3277], ["N", "2i", 0.3655, 0.8181, 0.1617], ["Cl", "2i", 0.0051, 0.6949, 0.1806], ["Cl", "2i", 0.2647, 0.5326, 0.4753], ["Cl", "2i", 0.3036, 0.9075, 0.8691], ["Cl", "2i", 0.3814, 0.5089, 0.8014]], "relaxed_in": "r²SCAN+rVV10", "before_relaxation": {"source": "a measured one from the Crystallography Open Database", "space_group": "P-1", "cell": {"a": 8.073, "b": 8.296, "c": 10.608, "alpha": 68.91, "beta": 68.12, "gamma": 78.75}, "sites": [["C", "2i", 0.0961, 0.2239, 0.1968], ["C", "2i", 0.1192, 0.2224, 0.3205], ["C", "2i", 0.1677, 0.0959, 0.1371], ["C", "2i", 0.2155, 0.0821, 0.3842], ["C", "2i", 0.253, 0.0665, 0.5167], ["C", "2i", 0.2635, 0.9571, 0.2078], ["H", "2i", 0.0292, 0.3184, 0.1511], ["H", "2i", 0.0707, 0.3154, 0.3582], ["H", "2i", 0.1435, 0.1129, 0.5649], ["H", "2i", 0.1542, 0.0987, 0.0508], ["H", "2i", 0.2794, 0.9485, 0.5668], ["H", "2i", 0.3514, 0.1315, 0.4947], ["As", "2i", 0.3047, 0.692, 0.0766], ["As", "2i", 0.4802, 0.7081, 0.3002], ["N", "2i", 0.2821, 0.9517, 0.3307], ["N", "2i", 0.357, 0.8123, 0.1677], ["Cl", "2i", 0.013, 0.7053, 0.1748], ["Cl", "2i", 0.2746, 0.5394, 0.4719], ["Cl", "2i", 0.3139, 0.8985, 0.8756], ["Cl", "2i", 0.3825, 0.4964, 0.8067]]}}, "values": {"formation_energy_eV_per_atom": -0.263, "energy_above_hull_meV_per_atom": 206, "cohesive_energy_eV_per_atom": 4.32, "band_gap_eV": 3.06, "gap_is_direct": false, "least_direct_gap_eV": 3.15, "density_g_per_cm3": 2.28, "volume_Å3_per_atom": 14.49, "magnetic_order": "none", "covalent_groups_of_non_metals_per_formula_unit": {"C6H6As2Cl4N2": 1}, "dimensions_of_bonding": 0, "is_polar": false, "nearest_neighbours_Å": {"C–H": 1.08, "C–N": 1.34, "As–N": 1.84, "As–Cl": 2.22}, "neighbours": {"C1, C2 and C3": "1 H at 1.08 Å and 2 C at 1.39 Å (C–C–C 117 to 121°)", "C4": "1 N at 1.34 Å and 2 C at 1.39 and 1.49 Å", "C5": "3 H at 1.09 Å and 1 C at 1.49 Å", "C6": "2 N at 1.34 and 1.39 Å and 1 C at 1.39 Å", "H1, H2, H3, H4, H5 and H6": "1 C at 1.08 to 1.09 Å", "As1": "1 N at 1.84 Å and 2 Cl at 2.22 Å [AsNCl₂ trigonal pyramid]", "As2": "2 N at 1.90 and 2.31 Å and 2 Cl at 2.22 and 2.32 Å", "N1": "2 C at 1.34 Å (122° apart) and 1 As at 2.31 Å", "N2": "1 C at 1.39 Å and 2 As at 1.84 and 1.90 Å", "Cl1, Cl2, Cl3 and Cl4": "1 As at 2.22 to 2.32 Å"}, "lowest_mixture_of_other_formulas": [{"formula": "NH4Cl", "space_group": "P-43m", "share_of_atoms": 0.45, "formation_energy_eV_per_atom": -0.706, "structure_is_from": "the Materials Project"}, {"formula": "C", "share_of_atoms": 0.3}, {"formula": "AsCl3", "space_group": "P2_12_12_1", "share_of_atoms": 0.167, "formation_energy_eV_per_atom": -0.905, "structure_is_from": "the Materials Project"}, {"formula": "As", "share_of_atoms": 0.058}, {"formula": "N2", "space_group": "P4_2/mnm", "share_of_atoms": 0.025, "formation_energy_eV_per_atom": -0.047, "structure_is_from": "the Materials Project"}], "energy_above_that_mixture_meV_per_atom": 206}, "measured": ["The calculation began from the structure of COD 7009214 (doi:10.1039/a909338i).", "Measured: volume 15.34 Å³/atom (293 K, diffraction)."], "notes_on_the_results": {"notes": ["DFT reaches this structure both by itself and after a learned potential has taken the relaxation's first steps. No distortion of lower symmetry was looked for, except any that an order of spins or orbitals brings, so the crystal may be unstable against one.", "Its volume ends 6% smaller than in the measured structure from which it began. The calculation leaves out thermal and zero-point expansion.", "Through its 1 N and 2 Cl, As1 shares a corner with 1 As (As–N–As 122°). Through its 2 N and 2 Cl, As2 shares a corner with 1 As (As–N–As 122°). That count leaves out C.", "The strongest bonds, judged by their lengths, form separate C₆H₆As₂N₂Cl₄ groups, and the shortest contact between those is H–H at 2.56 Å. Between atoms other than H it is N–Cl at 3.27 Å.", "The formation energy is relative to graphite, H₂ molecules, grey As, N₂ molecules and Cl₂ molecules.", "No moments survive from a start with parallel spins.", "The band gap is indirect, from the zone-boundary point k = (0.5, 0.5, 0) to the zone-boundary point k = (0.5, 0.5, 0.5). The least direct gap lies at a point near k = (−0.17, 0.13, 0.3). Here k is in the reciprocal axes of the conventional cell."]}, "run_times": {"relaxation_and_ground_state": ["The learned potential PET-MAD, first guess at the structure, which DFT may not use (40 atoms): 34 s on 4 vCPUs (AMD EPYC).", "r²SCAN+rVV10 single point, 2 runs (40 atoms, 18 k-points, spin-polarised): 11 s each on 16 vCPUs (AMD EPYC).", "r²SCAN+rVV10 relaxation, 4 runs (40 atoms): from 7 s (18 k-points, 2 steps) to 28 s (18 k-points, 13 steps) on 16 vCPUs (AMD EPYC), summing to 75 s.", "r²SCAN+rVV10 single point with band energies, 3 runs (40 atoms, 18 k-points): from 12 s (bands at 30 k-points) to 23 s (bands at 94 k-points) on 16 vCPUs (AMD EPYC), summing to 56 s.", "Together these used 43 vCPU-minutes."]}}